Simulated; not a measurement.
{"formula": "NiI2", "space_group": "R-3m", "property": "a calculation that gave no result", "of": "the formation energy and the cohesive energy", "method": {"name": "the RPA on formation and cohesion, starting from the crystal as relaxed in r²SCAN+U+rVV10 (U = 2.4 eV on Ni)", "program": "Our DFT code for the ground state", "in_general": "Exact exchange plus correlation in the random-phase approximation (RPA), on r²SCAN's orbitals, for the relaxed crystal, its elements and most free atoms, without vibrations. It takes metals and magnets. In our tests it missed 41 measured formation enthalpies by 0.05 eV per atom on average, and r²SCAN by 0.07. Twelve light insulators' cohesive energies were 0.1 to 0.4 eV per atom below the measurements in Goldzak et al. (2022). VASP gives the exchange and correlation energies. In a second check, our DFT code repeats them for the crystal and most elements, but no free atom. Our own scripts combine and extrapolate runs with several cutoffs, k-meshes, boxes and frozen cores."}, "notes": ["Its times may leave out other runs that it had begun."], "structure": {"cell": {"a": 3.948, "c": 19.915}, "sites": [["Ni", "3a", 0, 0, 0], ["I", "6c", 0, 0, 0.2555]], "relaxed_in": "r²SCAN+U+rVV10 (U = 2.4 eV on Ni)", "starting_structure": "a calculated one from the Materials Project"}, "notes_on_the_results": {"notes": ["On the k-mesh that its cell needs, one of the RPA's runs could outlast the 20 hours on 32 vCPUs that a run is given here."]}}